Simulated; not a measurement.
{"formula": "La2Mo2Si2C", "space_group": "C2/m", "property": "Bader charges", "method": {"name": "r²SCAN, with Bader's analysis of the density", "program": "our DFT code", "known_error": "In our tests on over 100 crystals, our DFT code's and VASP's mean charges of an element differed by 0.01 e in the median, and by about 0.3 e at most, in perchlorates, where our DFT code's match a calculation with all the electrons."}, "notes": ["A Bader charge is not an oxidation state: in a salt it's usually smaller, and in an alloy it also counts how the atoms share the space.", "Our own script averages the atoms' charges, and gives any maximum of the density on a bond between two like atoms of a non-metal or metalloid to those atoms.", "Electrons between the atoms, as in an electride, count as an atom's unless the density has a maximum there."], "structure": {"cell": {"a": 11.389, "b": 3.985, "c": 7.515, "beta": 126.71}, "sites": [["La", "4i", 0.4224, 0, 0.6966], ["Mo", "4i", 0.2035, 0, 0.0765], ["Si", "4i", 0.1378, 0, 0.6854], ["C", "2a", 0, 0, 0]], "relaxed_in": "r²SCAN", "starting_structure": "a calculated one from the Open Quantum Materials Database"}, "values": {"mean_charges_e": {"La": 1.48, "Mo": 0.34, "Si": -1.02, "C": -1.61}, "mean_basin_volumes_Å3": {"La": 21.5, "Mo": 17.9, "Si": 21.8, "C": 14.3}}, "ground_state": {"method": "r²SCAN", "program": "our DFT code", "energy_above_hull_meV_per_atom": 0, "magnetic_order": "none"}, "run_times": {"this_property": ["Our DFT code, r²SCAN single point with Bader charges (7 atoms, 720 k-points): 13 s on 16 vCPUs (Intel Xeon)."]}}